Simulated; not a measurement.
{"formula": "FeAlO(PO4)", "space_group": "P2_1/c", "property": "phonon spectrum", "method": {"name": "harmonic phonons by finite displacements in r²SCAN+U", "program": "The DFT code for the forces and phonopy 4.13 for the interpolation, with our own scripts for the force constants and sums", "known_error": "In our tests of r²SCAN on magnetic insulators, mostly with a U, the highest optical frequency at Γ, without any longitudinal shift, was typically 1% from the measured one and at worst 35% (17 crystals), and the entropy, which lacks the spins' part, up to 22% too low (4)."}, "notes": ["The force constants are from frozen waves at 8 distinct wavevectors, on a superlattice that is at least 10 Å across.", "The LO–TO splitting is from Born charges and ε∞ found by perturbation theory with PBEsol+U, on the crystal as relaxed in PBEsol+U, with a U of 3.5 eV on Fe, so the longitudinal modes and the highest frequency are less sure than the rest.", "The optical frequencies at Γ are without the shift of the longitudinal modes.", "The sums over the modes are given whether or not the crystal survives to each temperature, and leave out anharmonicity, thermal expansion and the spins' part.", "An instability between the calculated wavevectors could be missed, as could a weak one to a uniform strain.", "The Debye temperature is that of a Debye spectrum with the same mean frequency, and can lie far from the usual one, which rests on the sound waves.", "The dispersion's lines are in the reciprocal axes of the conventional cell, and run from Γ up to the wave that doubles the primitive cell. A point with * is interpolated, which is least sure for the lowest branches, and can make a real mode imaginary. At ζ = 0 the longitudinal modes have their shift for that direction. Only the lowest and the highest modes are listed, and … stands for the rest.", "Wavevectors q are in the reciprocal axes of the conventional cell.", "The remaining notes are on the crystal's structure and ground state.", "In our tests on oxides, the gap in r²SCAN with a U missed measured ones by 0.5 eV on average, and was about as often too wide as too narrow.", "r²SCAN+U can choose the wrong magnetic order, or give one to a crystal that really has none."], "caution": "The crystal's structure or ground state is in some doubt; see the notes after the results.", "values": {"has_imaginary_modes": false, "highest_frequency_cm-1": 1217, "optical_frequencies_at_gamma_cm-1": [75, 95, 108, 115, 117, 121, 129, 130, 131, 136, 146, 146, 155, 160, 171, 176, 181, 182, 183, 193, 206, 207, 214, 229, 231, 240, 254, 259, 265, 272, 275, 287, 294, 297, 305, 312, 322, 330, 340, 370, 380, 382, 384, 422, 427, 429, 440, 448, 471, 477, 482, 486, 491, 492, 498, 503, 521, 542, 550, 560, 570, 578, 607, 616, 626, 651, 653, 660, 671, 683, 722, 745, 746, 849, 849, 876, 889, 989, 997, 1018, 1028, 1033, 1034, 1035, 1056, 1069, 1076, 1079, 1099, 1106, 1120, 1137, 1178], "highest_longitudinal_frequency_at_gamma_cm-1": 1215, "frequencies_at_zone_boundary_cm-1": {"q = (0, 1/2, 0)": [50, 50, 64, 64, 99, 99, 108, 108, 121, 121, 129, 129, 138, 138, 157, 157, 165, 165, 169, 169, 181, 181, 207, 207, 220, 220, 231, 231, 242, 242, 262, 262, 277, 277, 295, 295, 300, 300, 326, 326, 333, 333, 377, 377, 386, 386, 412, 412, 436, 436, 471, 471, 478, 478, 492, 492, 498, 498, 513, 513, 547, 547, 571, 571, 589, 589, 641, 641, 653, 653, 660, 660, 711, 711, 746, 746, 849, 849, 894, 894, 993, 993, 1024, 1024, 1033, 1033, 1050, 1050, 1078, 1078, 1087, 1087, 1126, 1126, 1180, 1180], "q = (1/2, 0, 0)": [58, 74, 87, 96, 101, 102, 102, 111, 116, 125, 132, 147, 148, 150, 154, 155, 160, 163, 169, 174, 178, 180, 199, 200, 201, 204, 206, 230, 239, 241, 250, 263, 263, 275, 278, 292, 296, 298, 319, 325, 331, 342, 375, 393, 396, 410, 427, 428, 436, 451, 470, 472, 477, 480, 481, 492, 498, 501, 506, 515, 547, 553, 556, 565, 588, 604, 615, 628, 654, 654, 672, 688, 690, 730, 752, 752, 849, 849, 874, 878, 997, 1010, 1011, 1025, 1029, 1034, 1034, 1052, 1077, 1078, 1086, 1099, 1113, 1132, 1177, 1217], "q = (1/2, 1/2, 0)": [76, 76, 98, 98, 101, 101, 105, 105, 118, 118, 133, 133, 142, 142, 163, 163, 166, 166, 173, 173, 182, 182, 186, 186, 203, 203, 222, 222, 240, 240, 250, 250, 273, 273, 287, 287, 296, 296, 326, 326, 334, 334, 385, 385, 404, 404, 416, 416, 451, 451, 470, 470, 478, 478, 488, 488, 497, 497, 512, 512, 550, 550, 568, 568, 585, 585, 629, 629, 651, 651, 672, 672, 719, 719, 749, 749, 849, 849, 878, 878, 1004, 1004, 1018, 1018, 1029, 1029, 1047, 1047, 1077, 1077, 1094, 1094, 1117, 1117, 1198, 1198], "q = (0, 1/2, 1/2)": [82, 82, 96, 96, 112, 112, 123, 123, 138, 138, 144, 144, 158, 158, 168, 168, 180, 180, 184, 184, 195, 195, 208, 208, 212, 212, 224, 224, 226, 226, 262, 262, 272, 272, 287, 287, 302, 302, 305, 305, 354, 354, 364, 364, 397, 397, 404, 404, 445, 445, 448, 448, 474, 474, 484, 484, 500, 500, 514, 514, 555, 555, 558, 558, 584, 584, 607, 607, 649, 649, 668, 668, 722, 722, 744, 744, 874, 874, 885, 885, 1006, 1006, 1018, 1018, 1035, 1035, 1068, 1068, 1076, 1076, 1105, 1105, 1112, 1112, 1149, 1149], "q = (1/2, 0, 1/2)": [82, 82, 105, 105, 110, 110, 123, 123, 140, 140, 144, 144, 146, 146, 164, 164, 168, 168, 175, 175, 185, 185, 203, 203, 219, 219, 227, 227, 239, 239, 258, 258, 266, 266, 280, 280, 296, 296, 307, 307, 358, 358, 386, 386, 396, 396, 412, 412, 450, 450, 452, 452, 473, 473, 491, 491, 492, 492, 517, 517, 544, 544, 561, 561, 580, 580, 623, 623, 642, 642, 676, 676, 722, 722, 739, 739, 874, 874, 876, 876, 996, 996, 1020, 1020, 1032, 1032, 1070, 1070, 1079, 1079, 1100, 1100, 1126, 1126, 1152, 1152], "q = (0, 0, 1/2)": [83, 83, 107, 107, 110, 110, 125, 125, 142, 142, 152, 152, 156, 156, 160, 160, 166, 166, 184, 184, 185, 185, 203, 203, 215, 215, 224, 224, 247, 247, 258, 258, 270, 270, 287, 287, 296, 296, 307, 307, 356, 356, 365, 365, 397, 397, 407, 407, 436, 436, 460, 460, 471, 471, 483, 483, 498, 498, 510, 510, 551, 551, 568, 568, 580, 580, 609, 609, 649, 649, 669, 669, 719, 719, 746, 746, 874, 874, 885, 885, 1006, 1006, 1018, 1018, 1032, 1032, 1075, 1075, 1082, 1082, 1106, 1106, 1112, 1112, 1142, 1142], "q = (1/2, 1/2, 1/2)": [93, 93, 102, 102, 106, 106, 126, 126, 128, 128, 139, 139, 153, 153, 157, 157, 170, 170, 181, 181, 190, 190, 197, 197, 213, 213, 238, 238, 249, 249, 251, 251, 268, 268, 274, 274, 301, 301, 307, 307, 355, 355, 385, 385, 396, 396, 406, 406, 449, 449, 454, 454, 483, 483, 485, 485, 494, 494, 517, 517, 550, 550, 550, 550, 585, 585, 621, 621, 642, 642, 676, 676, 725, 725, 737, 737, 875, 875, 875, 875, 996, 996, 1020, 1020, 1032, 1032, 1073, 1073, 1079, 1079, 1090, 1090, 1134, 1134, 1150, 1150]}, "dispersion_cm-1": {"(ζ, 0, 0)": {"ζ = 0": [0, 0, 0, 75, 97, 108, 115, 117, 121, 129, 130, 131, 136, 146, 147, 155, 160, "…", 1106, 1120, 1137, 1160, 1214], "ζ = 1/4*": [38, 45, 77, 83, 99, 107, 108, 120, 120, 123, 127, 130, 138, 148, 149, "…", 1100, 1124, 1127, 1170, 1215], "ζ = 1/2": [58, 74, 87, 96, 101, 102, 102, 111, 116, 125, 132, 147, 148, 150, 154, "…", 1099, 1113, 1132, 1177, 1217]}, "(0, ζ, 0)": {"ζ = 0": [0, 0, 0, 75, 95, 108, 115, 117, 121, 129, 130, 131, 136, 146, 147, 155, 160, "…", 1099, 1106, 1137, 1177, 1178], "ζ = 1/4*": [26, 33, 52, 68, 94, 99, 115, 116, 116, 125, 129, 134, 137, 146, 156, "…", 1093, 1115, 1134, 1179, 1180], "ζ = 1/2": [50, 50, 64, 64, 99, 99, 108, 108, 121, 121, 129, 129, 138, 138, 157, 157, 165, 165, 169, 169, 181, 181, 207, 207, 220, 220, 231, 231, 242, 242, "…", 1050, 1050, 1078, 1078, 1087, 1087, 1126, 1126, 1181, 1181]}, "(0, 0, ζ)": {"ζ = 0": [0, 0, 0, 75, 96, 108, 115, 117, 121, 129, 130, 131, 136, 146, 146, 155, 160, "…", 1105, 1106, 1120, 1137, 1180], "ζ = 1/4*": [47, 56, 93, 102, 107, 117, 119, 120, 124, 130, 137, 145, 149, 154, 158, "…", 1107, 1108, 1126, 1129, 1166], "ζ = 1/2": [83, 83, 107, 107, 110, 110, 125, 125, 142, 142, 152, 152, 156, 156, 160, 160, 166, 166, 184, 184, 185, 185, 203, 203, 215, 215, 224, 224, 247, 247, "…", 1075, 1075, 1082, 1082, 1106, 1106, 1112, 1112, 1142, 1142]}}, "density_of_states": {"bin_width_cm-1": 100, "percent_of_modes": [4, 20, 14, 9, 12, 9, 7, 4, 4, 1, 11, 5, 0]}, "mean_frequency_cm-1": 492, "mean_frequency_by_element_cm-1": {"Fe": 199, "Al": 485, "P": 653, "O": 521}, "debye_temperature_of_the_mean_frequency_K": 945, "widest_gap_cm-1": 93, "branch_groups": [{"branches": 60, "range_cm-1": [0, 521], "kinetic_energy_percent": {"O": 61, "Fe": 20, "Al": 12}}, {"branches": 16, "range_cm-1": [541, 756], "kinetic_energy_percent": {"O": 57, "Al": 24, "P": 19}}, {"branches": 4, "range_cm-1": [849, 897], "kinetic_energy_percent": {"O": 76, "Al": 23}}, {"branches": 16, "range_cm-1": [989, 1217], "kinetic_energy_percent": {"O": 70, "P": 28}}], "zero_point_energy_meV_per_atom": 91.6, "vibrational_free_energy_meV_per_atom": {"50 K": 91, "100 K": 90, "200 K": 83, "298 K": 70, "600 K": -2, "1000 K": -148}, "vibrational_entropy_J_per_K_mol_atoms": {"50 K": 0.9, "100 K": 3.7, "200 K": 10.1, "298 K": 15.8, "600 K": 29.1, "1000 K": 40.7}, "isochoric_heat_capacity_J_per_K_mol_atoms": {"50 K": 2.2, "100 K": 6.3, "200 K": 12.3, "298 K": 16.2, "600 K": 21.5, "1000 K": 23.6}, "isochoric_specific_heat_at_298_K_J_per_g_K": 0.667, "mean_on_site_force_constant_N_per_m": {"Fe": 166, "Al": 465, "P": 1036, "O": 357}, "rms_displacement_along_one_axis_at_298_K_Å": {"Fe": 0.084, "Al": 0.073, "P": 0.071, "O": 0.094}, "rms_displacement_along_one_axis_at_0_K_Å": {"Fe": 0.044, "Al": 0.044, "P": 0.04, "O": 0.058}, "rms_displacement_by_axis_at_298_K_Å": {"Fe": {"a": 0.092, "b": 0.079, "c": 0.083}, "Al": {"a": 0.075, "b": 0.072, "c": 0.073}, "P": {"a": 0.071, "b": 0.068, "c": 0.075}, "O": {"a": 0.099, "b": 0.09, "c": 0.095}}}, "structure": {"cell": {"a": 7.137, "b": 10.545, "c": 5.499, "beta": 98.01}, "sites": [["Fe", "4e", 0.0179, 0.1445, 0.1064], ["Al", "4e", 0.3578, 0.174, 0.5533], ["P", "4e", 0.2218, 0.5975, 0.9317], ["O", "4e", 0.0878, 0.6801, 0.0596], ["O", "4e", 0.1205, 0.5492, 0.683], ["O", "4e", 0.2689, 0.2221, 0.2554], ["O", "4e", 0.2837, 0.0173, 0.5961], ["O", "4e", 0.3954, 0.6757, 0.8899]], "relaxed_in": "r²SCAN+U (U = 2.5 eV on Fe)", "starting_structure": "a calculated one from the Materials Project"}, "ground_state": {"method": "r²SCAN+U", "program": "dft", "energy_above_hull_meV_per_atom": 0, "magnetic_order": "antiferromagnetic", "kind_of_order_is_decided_in_this_method": false}, "notes_on_the_results": {"notes": ["The zone's boundary is listed only where a wave doubles the cell. The softest mode there has 40% of its kinetic energy on O, 32% on Fe, 14% on Al and 14% on P.", "The forces are those of its calculated antiferromagnetic order at 0 K.", "The remaining notes are on the crystal's structure and ground state.", "The magnetic order is undecided, since the lowest states are too close to rank with confidence.", "The gap depends on the order: in r²SCAN+U and on the same k-points, another state, with a net moment of 4.0 μB per formula unit, has a gap that is 0.15 eV narrower."]}, "run_times": {"this_property": ["r²SCAN+U single point, 219 runs (spin-polarised): from 38 s (32 atoms, 48 k-points) to 2.8 min (64 atoms, 24 k-points) on 16 vCPUs (AMD EPYC), summing to 5.8 h.", "PBEsol+U single point, 3 runs (32 atoms, spin-polarised): from 14 s (36 k-points) to 31 s (108 k-points) on 16 vCPUs (AMD EPYC), summing to 63 s.", "PBEsol+U search for the lowest filling of the orbitals (32 atoms, 6 k-points, spin-polarised, light settings): 2.1 min on 4 vCPUs (AMD EPYC).", "PBEsol+U relaxation (32 atoms, 36 k-points, spin-polarised, 6 steps): 27 s on 16 vCPUs (AMD EPYC).", "PBEsol+U single point with band energies, 2 runs (32 atoms, 108 k-points, spin-polarised): 32 s (bands at 23 k-points) and 43 s (bands at 87 k-points) on 16 vCPUs (AMD EPYC).", "PBEsol+U DFPT permittivity and Born charges with their ground state (32 atoms, 24 k-points, spin-polarised): 7.9 min on 16 vCPUs (AMD EPYC).", "phonopy, phonon spectrum and thermal properties from given force constants (32 atoms): 9 s on 4 vCPUs (AMD EPYC).", "phonopy, phonon density of states from given force constants (32 atoms): 4 s on 4 vCPUs (AMD EPYC).", "phonopy, phonon dispersion from given force constants (32 atoms): 2 s on 4 vCPUs (AMD EPYC).", "Together these used 96 vCPU-hours."]}}